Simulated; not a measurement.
{"formula": "CdS", "space_group": "P6_3mc", "property": "the optical frequencies, with the atoms that move in each", "method": {"name": "lattice dynamics at Γ, starting from the crystal as relaxed in optB88-vdW", "program": "VASP 6.6.1", "run_in": "optB88-vdW", "as_run": ["VASP calculated the vibrations at Γ from displacements in optB88-vdW, for the relaxed crystal."], "in_general": "The harmonic frequencies at the zone centre of the primitive cell are calculated in the ground state's own method and magnetic order, for a metal or an insulator. They leave out the longitudinal shift, anharmonicity and the rest of the zone, so they can't show that a crystal is stable. Against 15 or more crystals' measurements, r²SCAN's and HSE06's highest frequency was typically 2 or 3% off, more if soft. Our DFT code gives the force constants, or VASP the forces on displaced atoms, from which our own scripts take them. The scripts impose the crystal's symmetry and the acoustic sum rule, and find the modes."}, "notes": ["VASP calculated the vibrations at Γ from displacements in optB88-vdW, for the relaxed crystal."], "values": {"lowest_optical_vibration_at_Γ_in_cm⁻¹": 39, "highest_vibration_at_Γ_without_the_longitudinal_shift_in_cm⁻¹": 286}, "structure": {"cell": {"a": 4.178, "c": 6.811}, "sites": [["Cd", "2b", "1/3", "2/3", 0], ["S", "2b", "1/3", "2/3", 0.3759]], "relaxed_in": "optB88-vdW", "starting_structure": "a measured one from the Crystallography Open Database"}, "notes_on_the_results": {"notes": ["Optical vibrations at Γ in cm⁻¹, each with the element that has the largest share of its kinetic energy: 39 (×2, 83% Cd), 130 (97% Cd), 220 (78% S), 226 (×2, 78% S), 239 (×2, 83% S), 286 (97% S). In a polar crystal these are the transverse frequencies.", "Each element's frequency in cm⁻¹, if one of its atoms moved in every primitive cell, all in step, with the other atoms held, as a root mean square over sites and directions: Cd 111 and S 221. The root mean square of all the frequencies at Γ, with the three acoustic ones as zero, is 175 cm⁻¹."]}, "run_times": {"this_calculation": ["VASP, optB88-vdW forces in one displaced cell for Γ phonons, 8 runs (4 atoms): from 59 s (320 k-points) to 2.9 min (1,152 k-points) on 16 vCPUs, summing to 15 min."]}}